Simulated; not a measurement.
{"formula": "AlCl4", "space_group": "C2/m", "property": "relaxed structure and formation energy", "method": {"name": "r²SCAN+rVV10", "program": "dft", "known_error": "On layered crystals in our tests, it missed measured formation enthalpies by 0.08 eV per atom and volumes by 1.9% on average. Its competing phases and elements may have used any of our builds. Put on one zero, their energies agreed within 0.13 meV per atom in nine of ten, but about one magnetic run in fifty ended in another state."}, "notes": ["A learned potential took the relaxation's first steps, and DFT finished it. No distortion of lower symmetry was looked for, except any that an order of spins or orbitals brings, so the crystal may be unstable against one.", "The hull is built from a list of measured and predicted phases of these elements, in the same method. Most of those were relaxed by a learned potential and then loosely by DFT, which in a few left the potential's cell as it was.", "A label such as Cl1 counts that element's sites, in the structure's order.", "The formation energy is relative to fcc Al and Cl₂ molecules.", "Our list of phases has no other structure of this formula, so none was compared.", "The gap of a halide in r²SCAN+rVV10 is typically 25 to 35% too narrow, by our tests."], "structure": {"cell": {"a": 5.929, "b": 10.241, "c": 8.889, "beta": 100.37}, "sites": [["Al", "4g", 0, 0.1673, 0], ["Cl", "4i", 0.1029, 0, 0.8495], ["Cl", "4i", 0.3381, 0, 0.5157], ["Cl", "8j", 0.1386, 0.3209, 0.8477]], "relaxed_in": "r²SCAN+rVV10", "before_relaxation": {"source": "a calculated one from the Open Quantum Materials Database", "space_group": "C2/m", "cell": {"a": 5.961, "b": 10.32, "c": 9.582, "beta": 97.97}, "sites": [["Al", "4g", 0, 0.1674, 0], ["Cl", "4i", 0.1103, 0, 0.8596], ["Cl", "4i", 0.3519, 0, 0.5372], ["Cl", "8j", 0.1484, 0.3208, 0.859]]}}, "values": {"formation_energy_eV_per_atom": -1.493, "energy_above_hull_meV_per_atom": 33, "cohesive_energy_eV_per_atom": 3.29, "band_gap_eV": 2.85, "gap_is_direct": true, "least_direct_gap_eV": 2.85, "density_g_per_cm3": 2.11, "volume_Å3_per_atom": 26.55, "magnetic_order": "none", "dimensions_of_bonding": 2, "is_polar": false, "nearest_neighbours_Å": {"Cl–Cl": 1.99, "Al–Cl": 2.32}, "neighbours": {"Al": "6 Cl at 2.32 Å [AlCl₆ octahedron, angles 85 to 95°]", "Cl1": "2 Al at 2.32 Å (95° apart)", "Cl2": "1 Cl at 1.99 Å", "Cl3": "2 Al at 2.32 Å (95° apart)"}, "shortest_distances_of_other_pairs_Å": {"Al–Al": 3.41}, "lowest_mixture_of_other_formulas": [{"formula": "AlCl3", "space_group": "C2/m", "share_of_atoms": 0.8, "formation_energy_eV_per_atom": -1.856, "structure_is_from": "the Materials Project"}, {"formula": "Cl2", "space_group": "Cmce", "share_of_atoms": 0.2, "formation_energy_eV_per_atom": -0.207, "structure_is_from": "the Materials Project"}], "energy_above_that_mixture_meV_per_atom": 33}, "notes_on_the_results": {"notes": ["Through its 6 Cl, Al shares edges with 3 Al.", "The strongest bonds, judged by their lengths, form layers and separate Cl₂ groups, and the shortest contact between those is Cl–Cl at 3.50 Å.", "No moments survive from a start with parallel spins.", "The band gap is direct, at the zone-boundary point k = (0.5, 0.5, 0). Here k is in the reciprocal axes of the conventional cell."]}, "run_times": {"relaxation_and_ground_state": ["The learned potential PET-MAD, first guess at the structure, which DFT may not use (10 atoms): 14 s on 4 vCPUs (Intel Xeon).", "r²SCAN+rVV10 single point (10 atoms, 40 k-points, spin-polarised): 10 s on 4 vCPUs (Intel Xeon).", "r²SCAN+rVV10 relaxation, 2 runs (10 atoms): 8 s (40 k-points, 8 steps) and 11 s (160 k-points, 2 steps) on 16 vCPUs.", "r²SCAN+rVV10 single point with band energies (10 atoms, 45 k-points, bands at 66 k-points): 5 s on 16 vCPUs (AMD EPYC).", "r²SCAN+rVV10 single point with band energies (10 atoms, 45 k-points, bands at 20 k-points): 20 s on 4 vCPUs (Intel Xeon).", "Together these used 9.3 vCPU-minutes."]}}